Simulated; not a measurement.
{"formula": "NaTlPb2Se4", "space_group": "P2/m", "property": "band gap", "method": {"name": "HSE06, without phonons or spin–orbit coupling, but for the values that name the coupling", "program": "dft", "known_error": "In our tests HSE06 closed several narrow gaps, of up to 0.3 eV, and an optical one of 0.75 eV. A zero can also be false where the real crystal has a lower symmetry."}, "notes": ["The calculation keeps the crystal's symmetry, so it could miss a gap that needs orbitals or charges to order, or atoms to pair."], "values": {"band_gap_eV": 0.0, "band_gap_with_spin_orbit_eV": 0.0}, "structure": {"cell": {"a": 7.208, "b": 4.248, "c": 7.32, "beta": 108.42}, "sites": [["Na", "1a", 0, 0, 0], ["Tl", "1f", 0, 0.5, 0.5], ["Pb", "1e", 0.5, 0.5, 0], ["Pb", "1g", 0.5, 0, 0.5], ["Se", "2m", 0.241, 0, 0.7508], ["Se", "2n", 0.2387, 0.5, 0.2503]], "relaxed_in": "r²SCAN+rVV10", "starting_structure": "a calculated one from the Alexandria database"}, "ground_state": {"method": "r²SCAN+rVV10", "program": "dft", "energy_above_hull_meV_per_atom": 33, "band_gap_eV": 0.0, "band_gap_with_spin_orbit_eV": 0.0, "magnetic_order": "none"}, "notes_on_the_results": {"notes": ["When HSE06 is made self-consistent with spin–orbit coupling, there is still no gap."]}, "run_times": {"this_property": ["HSE06 single point with band energies (8 atoms, 80 k-points, bands at 10 k-points): 56 s on 16 vCPUs (Intel Xeon).", "r²SCAN+SOC single point with band energies (8 atoms, 120 k-points, with a search for the band edges over many further k-points): 36 s on 16 vCPUs (Intel Xeon).", "HSE06+SOC single point with band energies (8 atoms, 80 k-points, bands at 3 k-points): 2.8 min on 32 vCPUs (Intel Xeon).", "r²SCAN single point (8 atoms, 48 k-points): 9 s on 4 vCPUs (Intel Xeon).", "r²SCAN single point (8 atoms, 384 k-points): 10 s on 16 vCPUs (Intel Xeon).", "r²SCAN single point with band energies (8 atoms, 240 k-points, bands at 299 k-points): 16 s on 16 vCPUs (Intel Xeon).", "Together these used 2.0 vCPU-hours."]}}